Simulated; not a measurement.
{"formula": "HgIn2TeS3", "space_group": "P1", "property": "band gap", "method": {"name": "HSE06, without phonons or spin–orbit coupling, but for the values that name the coupling", "program": "dft", "known_error": "In our tests on 150 semiconductors to which it gave 1 to 4 eV, HSE06 missed the measured gap by 0.3 eV on average, and was up to about 1 eV too narrow in ionic ones."}, "notes": ["The change that spin–orbit coupling makes to the gap is from HSE06 made self-consistent with it.", "In our tests on 16 gaps under 4 eV, HSE06 with the coupling was 0.2 eV narrower than measured on average, and it can be 1 eV narrower in an ionic crystal."], "values": {"band_gap_eV": 1.67, "gap_type": "direct", "valence_top_at": "Γ", "conduction_bottom_at": "Γ", "least_direct_gap_eV": 1.67, "band_gap_with_spin_orbit_eV": 1.61, "least_direct_gap_with_spin_orbit_eV": 1.61}, "structure": {"cell": {"a": 5.813, "b": 5.887, "c": 6.91, "alpha": 112.84, "beta": 112.84, "gamma": 91.95}, "sites": [["Hg", "1a", 0, 0, 0], ["In", "1a", 0.4971, 0.4918, 0.996], ["In", "1a", 0.754, 0.2675, 0.5102], ["Te", "1a", 0.3538, 0.8519, 0.3048], ["S", "1a", 0.1239, 0.1266, 0.7328], ["S", "1a", 0.6029, 0.6217, 0.7345], ["S", "1a", 0.8724, 0.3886, 0.2506]], "relaxed_in": "r²SCAN+rVV10", "starting_structure": "a calculated one from the Open Quantum Materials Database"}, "ground_state": {"method": "r²SCAN+rVV10", "program": "dft", "energy_above_hull_meV_per_atom": 67, "band_gap_eV": 1.19, "band_gap_with_spin_orbit_eV": 1.14, "magnetic_order": "none"}, "run_times": {"this_property": ["HSE06 single point with band energies (7 atoms, 100 k-points, bands at 5 k-points): 60 s on 16 vCPUs (Intel Xeon).", "HSE06 single point (7 atoms, 3×3×3 k-mesh): 8 s on 16 vCPUs (Intel Xeon).", "HSE06+SOC single point (7 atoms, 3×3×3 k-mesh): 22 s on 16 vCPUs (AMD EPYC).", "Together these used 24 vCPU-minutes."]}}